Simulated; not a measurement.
{"material": "amorphous Si₈₉La₁₁ oxide", "nominal_atomic_percent": {"La": 3.74, "O": 66.04, "Si": 30.22}, "how_its_cells_were_made": "The learned potential PET-MAD-S 1.6 cooled 6 melts of about 101 atoms (starting temperature 4100 to 4400 K) at 90 to 97 K/ps, with its pressure corrected to DFT's, to 45% of their starting temperature, and then to 300 K in a few ps. VASP, in r²SCAN+rVV10 without spin, then relaxed each glass's atoms and volume at 0 K. Springs kept the hot anions from pairing. So fast a quench leaves more disorder than a real glass has, and the composition may really crystallise or unmix.", "cell": "Number 4 of 6. One cell's values scatter about the glass's.", "atoms_in_the_cell": {"La": 4, "O": 68, "Si": 31}, "structure": {"method": "A learned potential's quench, last relaxed in r²SCAN+rVV10 by our DFT code.", "cubic_cell_side_angstrom": 11.513, "positions_angstrom": {"La": [[2.29, 2.73, 0.08], [10.28, 0.45, 10.21], [0.36, 10.27, 6.95], [3.78, 5.67, 9.82]], "O": [[10.44, 9.85, 9.0], [10.98, 8.03, 2.24], [9.69, 3.21, 10.03], [6.19, 4.6, 6.34], [7.84, 1.66, 9.45], [3.82, 3.99, 8.22], [10.7, 9.89, 4.01], [5.41, 10.41, 0.63], [6.31, 8.69, 10.21], [1.49, 0.13, 3.94], [3.99, 3.47, 5.29], [1.7, 2.68, 4.16], [7.23, 3.91, 10.74], [2.22, 1.08, 1.58], [9.25, 4.9, 0.48], [10.89, 1.64, 3.13], [4.47, 3.32, 10.58], [8.96, 1.73, 6.16], [5.52, 1.96, 8.33], [7.27, 0.08, 7.5], [1.54, 5.63, 9.64], [1.51, 8.22, 10.38], [6.33, 2.49, 4.6], [11.01, 3.32, 7.19], [2.88, 10.38, 9.7], [0.07, 6.51, 0.17], [2.95, 4.88, 0.83], [9.59, 2.24, 0.89], [0.19, 3.61, 0.21], [5.84, 9.5, 3.05], [2.74, 4.98, 3.55], [9.24, 10.61, 6.02], [1.68, 4.54, 6.0], [7.92, 10.5, 11.3], [5.99, 11.28, 9.75], [0.98, 10.19, 1.95], [3.2, 1.54, 9.45], [9.44, 6.09, 4.35], [8.27, 6.21, 6.66], [10.99, 4.05, 4.76], [10.49, 0.84, 8.02], [0.97, 0.68, 10.29], [7.5, 6.52, 10.82], [9.9, 10.32, 1.51], [11.48, 1.23, 5.65], [9.93, 8.18, 5.88], [8.18, 1.4, 2.93], [10.93, 5.9, 6.57], [6.74, 5.25, 1.45], [1.87, 6.95, 2.11], [4.47, 6.49, 2.21], [7.17, 0.12, 4.91], [10.86, 7.17, 9.28], [9.24, 3.76, 2.98], [3.83, 7.87, 9.23], [11.25, 5.47, 2.55], [5.7, 0.58, 2.74], [1.73, 8.86, 7.84], [8.44, 8.07, 8.85], [7.85, 8.57, 1.58], [1.72, 0.23, 7.73], [3.54, 10.53, 2.55], [8.16, 9.07, 4.13], [6.43, 6.37, 8.48], [9.63, 8.55, 11.13], [7.9, 4.11, 8.23], [5.66, 4.76, 3.77], [6.75, 7.05, 3.38]], "Si": [[7.15, 5.31, 7.41], [9.9, 8.43, 9.52], [8.82, 9.44, 0.65], [7.13, 7.44, 9.55], [9.5, 2.23, 2.52], [7.68, 5.17, 0.16], [3.0, 5.77, 2.14], [10.16, 3.6, 0.06], [6.34, 10.18, 10.85], [4.27, 2.74, 9.09], [0.63, 1.48, 4.19], [0.31, 6.74, 1.72], [7.12, 8.55, 3.03], [2.56, 8.82, 9.24], [5.54, 3.83, 5.05], [6.59, 0.86, 8.74], [10.22, 4.88, 3.61], [5.89, 5.88, 2.67], [0.67, 6.83, 10.21], [9.46, 9.42, 4.95], [9.62, 6.57, 5.89], [8.12, 3.26, 9.57], [8.15, 0.31, 6.17], [6.8, 1.2, 3.76], [0.08, 4.47, 6.21], [2.19, 0.27, 9.25], [11.09, 9.62, 2.43], [2.54, 3.93, 4.75], [10.49, 1.84, 6.79], [2.1, 11.28, 2.45], [5.1, 10.66, 2.21]]}}, "density": {"method": "The volume that VASP's r²SCAN+rVV10 gave after the learned potential's quench.", "known_error": "It was 4% from the measured density (root mean square) in 45 oxide glasses and dense films.", "g_per_cm3": 2.74}, "thermal_conductivity": {"method": "Calculated by the harmonic theory of Allen and Feldman, in r²SCAN+rVV10 without spin, by our plane-wave PAW DFT code. That relaxed the cell's atoms again at its volume, to 0.003 eV/Å, and found its force constants by perturbation theory, at 500 eV and Γ. They were interpolated to 4×4×4 wavevectors, with the long-ranged forces of the Born charges. A mode's diffusivity sums its couplings to the others by the heat flux, and we gave that sum's delta function a Gaussian's standard deviation of 1.4 meV, which is four spacings of the lower half of the modes. The modes have Bose–Einstein statistics, and the structure is frozen at every temperature. Anharmonicity, the long free paths of sound waves, any electrons' heat and a film's interfaces are left out.", "known_error": "It usually reads low, and it failed its check on films. For about 55 bulk oxide glasses at room temperature, it gave a median 0.8 of the measured value, and 0.65 to 1.1 for eight in ten. About a quarter of those were measured as diffusivities, which we multiplied by our own heat capacities. For 19 oxide and nitride films the median was 0.8 too, but that range was 0.5 to 1.6, and it predicted the changes between one laboratory's films no better than assuming none. In–Zn and In–Ga–Zn oxides read 0.45 to 0.75, and no oxide of Hf or Zr could be checked. Other temperatures are nearly unchecked, and the cold values can be much lower still, as Si₃N₄'s was at 100 K.", "at_300_k_w_per_m_k": 0.82, "along_x_y_and_z_at_300_k_w_per_m_k": [0.877, 0.857, 0.726], "by_temperature_w_per_m_k": {"100 K": 0.408, "150 K": 0.566, "200 K": 0.677, "250 K": 0.758, "300 K": 0.82, "400 K": 0.905, "500 K": 0.959, "600 K": 0.995}}, "dielectric_response": {"method": "Perturbation theory in r²SCAN+rVV10 by our DFT code, on a shifted 2×2×2 mesh, with the ions' part from the harmonic modes at Γ. One soft mode can dominate that part in a cell.", "known_error": "These weren't themselves checked against measurements. In 356 oxide cells both constants were a median 2% above those of a method in VASP, whose static constant erred by about 25% against measured oxides. That one was 1.6 to 1.8 times too high for five of nine films with much La or Zr, and only 0.4 to 0.6 of the four highest measured constants, those of Nb₂O₅, SrTa₂O₆, LaLuO₃ and a bismuth borate.", "electronic_dielectric_constant": 2.36, "static_dielectric_constant": 5.15, "mean_born_charges_e": {"La": 3.61, "O": -1.7, "Si": 3.26}}, "run_times": ["r²SCAN+rVV10 relaxation, perturbation theory with a field and Allen–Feldman sums in our DFT code (103 atoms): 395 s on 16 vCPUs (AMD EPYC)."]}